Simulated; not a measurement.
{"formula": "NiSiF6", "space_group": "R-3", "property": "lattice thermal conductivity", "of": {"temperature_K": 300}, "method": {"name": "the phonons' Boltzmann equation with three-phonon, four-phonon and isotope scattering but none by spins, and wave-like tunnelling between branches, on forces from r²SCAN+U", "program": "The DFT code, phono3py 4.13 and FourPhonon 1.3, with our own scripts for the force constants", "known_error": "In our test of r²SCAN near 300 K on 44 crystals that are bonded in three dimensions, it lay typically 13% above single crystals' measured values and 50% above polycrystals', and one in ten was off by a factor of 2. None of those was a metal or a magnet, or held hydrogen."}, "notes": ["The crystal is taken as perfectly ordered, and any mixing of its elements on one kind of site, as in a solid solution, would usually lower the conductivity, and greatly if their masses differ widely.", "The conductivity is a mean over directions, for the perfect lattice as it is at 0 K, whether or not that survives to this temperature.", "The force constants were fitted to the forces in 170 randomly displaced supercells, with Born charges found by perturbation theory with PBEsol+U, on the crystal as relaxed in that, with a U of 6.2 eV on Ni.", "The forces are those of the ferromagnetic state that was calculated, at 0 K. Heat that the spins carry is left out, and so is their scattering of phonons. That scattering would lower the lattice's part, above all where the spins are disordered. In our test at 300 K, MnF₂, MnO and MnTe, and NiO and Fe₂O₃ with a U, came out at 0.7 to 1.4 times their measured conductivities, but Cr₂O₃ at 3.4 times.", "The strongest bonds set the cubic forces' share, which says little of a loosely held atom.", "The carriers' medians are weighted by the heat that each mode carries, and that of the free path needn't be the product of the other two. These medians follow whichever modes still carry the heat, so more scattering can raise them.", "Branches are counted from the lowest at each wavevector.", "The phonons' mesh has 1,089 wavevectors, and a listed mode's share of the heat is that of all its equivalent wavevectors together. The modes nearest Γ also stand for the longer waves that the mesh misses, so their shares, and those of the lowest frequencies, depend on the mesh.", "Tunnelling between branches is in the conductivity, and is left out of the shares of the heat and of the medians.", "The heat capacity and the diffusivity too are the vibrations' alone.", "Wavevectors q are in the reciprocal axes of the conventional cell.", "The remaining notes are on the crystal's structure and ground state.", "In our tests on five chlorides and bromides, the gap in r²SCAN with a U was up to 1.5 eV too narrow. We have tested no fluoride, whose gap may be several eV too narrow.", "r²SCAN+U can choose the wrong magnetic order, or give one to a crystal that really has none."], "caution": "The crystal's structure or ground state is in some doubt; see the notes after the results.", "structure": {"cell": {"a": 4.828, "c": 12.817}, "sites": [["Ni", "3a", 0, 0, 0], ["Si", "3b", 0, 0, 0.5], ["F", "18f", 0.0329, 0.397, 0.2428]], "relaxed_in": "r²SCAN+U (U = 2.4 eV on Ni)", "starting_structure": "a calculated one from the Alexandria database"}, "values": {"conductivity_W_per_m_K": 9.4, "conductivity_by_axis_W_per_m_K": {"a": 8.4, "b": 8.4, "c": 11}, "isotopically_pure_conductivity_W_per_m_K": 9.4, "conductivity_in_100_nm_grains_W_per_m_K": 6.5, "conductivity_by_axis_within_one_100_nm_grain_W_per_m_K": {"a": 5.8, "b": 5.8, "c": 7.7}, "frequency_below_which_heat_is_carried_in_100_nm_grains_cm-1": {"50%": 85, "90%": 182}, "percent_of_heat_by_the_lowest_three_branches_in_100_nm_grains": 85, "lattice_thermal_diffusivity_mm2_per_s": 3.3, "isochoric_heat_capacity_MJ_per_m3_K": 2.87, "heat_carriers": {"median_free_path_nm": 36, "median_speed_km_per_s": 3.6, "median_lifetime_ps": 9.5, "percent_of_heat_capacity_that_carries_half_the_heat": 1.5}, "frequency_below_which_heat_is_carried_cm-1": {"50%": 73, "90%": 151}, "percent_of_heat_by_frequency_cm-1": {"0 to 25": 5, "25 to 50": 21, "50 to 75": 25, "75 to 100": 24, "100 to 125": 11, "125 to 150": 2, "150 to 175": 3, "175 to 200": 1, "200 to 225": 0, "225 to 250": 1, "over 250": 5}, "percent_of_heat_by_branch": {"1": 42, "2": 32, "3": 15, "4": 1, "5": 2, "6": 1, "7 to 24": 6}, "modes_that_carry_the_most_heat": [{"branch": 1, "at": "q = (1/11, 0, 0)", "equivalent_wavevectors": 6, "frequency_cm-1": 22, "speed_km_per_s": 4.4, "lifetime_ps": 61, "percent_of_heat": 5.5}, {"branch": 2, "at": "q = (1/11, 0, 0)", "equivalent_wavevectors": 6, "frequency_cm-1": 29, "speed_km_per_s": 5.6, "lifetime_ps": 28, "percent_of_heat": 3.9}, {"branch": 2, "at": "q = (0, 1/11, 1/3)", "equivalent_wavevectors": 6, "frequency_cm-1": 38, "speed_km_per_s": 4.5, "lifetime_ps": 26, "percent_of_heat": 2.5}, {"branch": 3, "at": "q = (1/11, 0, 0)", "equivalent_wavevectors": 6, "frequency_cm-1": 39, "speed_km_per_s": 6.2, "lifetime_ps": 13, "percent_of_heat": 2.4}, {"branch": 3, "at": "q = (0, 0, 1/3)", "equivalent_wavevectors": 2, "frequency_cm-1": 50, "speed_km_per_s": 5.6, "lifetime_ps": 29, "percent_of_heat": 2.0}, {"branch": 1, "at": "q = (1/11, 0, 1/3)", "equivalent_wavevectors": 6, "frequency_cm-1": 30, "speed_km_per_s": 2.7, "lifetime_ps": 49, "percent_of_heat": 1.7}, {"branch": 1, "at": "q = (1/11, 1/11, 0)", "equivalent_wavevectors": 6, "frequency_cm-1": 34, "speed_km_per_s": 3.2, "lifetime_ps": 40, "percent_of_heat": 1.5}, {"branch": 1, "at": "q = (0, 1/11, 1/3)", "equivalent_wavevectors": 6, "frequency_cm-1": 30, "speed_km_per_s": 3.0, "lifetime_ps": 35, "percent_of_heat": 1.5}], "heat_capacity_weighted_anharmonic_linewidth_percent_of_frequency": 1.6, "cubic_forces_at_classical_thermal_displacements_percent_of_harmonic": 14, "four_phonon_percent_of_heat_carrying_phonons_scattering": 11, "tunnelling_percent_of_conductivity": 2}, "ground_state": {"method": "r²SCAN+U", "program": "dft", "energy_above_hull_meV_per_atom": 0, "magnetic_order": "ferromagnetic", "kind_of_order_is_decided_in_this_method": false}, "notes_on_the_results": {"notes": ["The conductivity would be 13% higher without four-phonon scattering, and unchanged in the relaxation-time approximation.", "Our own correction for the longest sound waves, which phono3py's mesh samples poorly, gives 10% of the conductivity.", "The grains' walls are taken to scatter every phonon. The conductivity in grains includes 0.23 W/(m K) of tunnelling, which was calculated again with the walls' scattering added to the modes' widths. The values by axis within one grain include tunnelling.", "By the fitted force constants, the lowest optical mode at Γ is 144 cm⁻¹, with 100% of its kinetic energy on F; and the lowest mode of the waves that double the cell, at q = (0, 1/2, 1), is 98 cm⁻¹, moving the atoms mostly perpendicular to c, with 52% of its kinetic energy on F, 33% on Ni and 15% on Si. A mode can be low because its atoms are heavy, so these shares needn't show which atom is held most loosely.", "A separate calculation of its harmonic spectrum, by frozen waves, found no imaginary mode at its own wavevectors.", "The remaining notes are on the crystal's structure and ground state.", "The magnetic order is undecided, since the lowest states are too close to rank with confidence.", "The gap depends on the order: in r²SCAN+U and on the same k-points, another state, with opposed spins and no net moment, has a gap that is 0.18 eV wider."]}, "run_times": {"this_property": ["Drawing of randomly displaced supercells: 1 s on 4 vCPUs (AMD EPYC).", "r²SCAN+U single point, 76 runs (spin-polarised): from 8 s (40 atoms, 2×2×2 k-mesh) to 19 s (40 atoms, 16 k-points) on 16 vCPUs (AMD EPYC), summing to 15 min.", "r²SCAN+U single point, 98 runs (spin-polarised): from 9 s (24 atoms, 12 k-points) to 28 s (32 atoms, 12 k-points) on 4 vCPUs (AMD EPYC), summing to 31 min.", "PBEsol+U single point, 2 runs (8 atoms, spin-polarised): 6 s (100 k-points) and 8 s (432 k-points) on 4 vCPUs (AMD EPYC).", "PBEsol+U relaxation (8 atoms, 100 k-points, spin-polarised, 7 steps): 11 s on 4 vCPUs (AMD EPYC).", "PBEsol+U single point with band energies, 3 runs (8 atoms, 432 k-points, spin-polarised): from 16 s (bands at 24 k-points) to 20 s (bands at 145 k-points) on 4 vCPUs (AMD EPYC), summing to 52 s.", "PBEsol+U DFPT permittivity and Born charges with their ground state (8 atoms, 100 k-points, further k-points of its own for the field's response, spin-polarised): 18 s on 16 vCPUs (AMD EPYC).", "phono3py and FourPhonon, phonon Boltzmann transport with three-phonon scattering and randomly sampled four-phonon processes, after a fit of force constants to given forces (8 atoms, 1,089 three-phonon q-points): 3.0 min on 16 vCPUs (AMD EPYC).", "Together these used 7.0 vCPU-hours."]}}